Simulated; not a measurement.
{"formula": "CaZr(BO3)2", "space_group": "R-3", "property": "spin–orbit splittings at the band edges", "method": {"name": "r²SCAN with spin–orbit coupling", "program": "dft", "known_error": "In our tests on 11 semiconductors with no atom heavier than tellurium, r²SCAN's split-off energies were typically 5% under the measured ones (in Carrier and Wei, arXiv:cond-mat/0403409), while its gaps are usually too narrow, and its spin splittings have had only one test against measurement (Sakano et al., arXiv:1205.3005)."}, "notes": ["The bands, and so the gap, were made self-consistent with spin–orbit coupling, with no atom moved.", "The crystal has an inversion, which with time reversal keeps every level twofold, so no band's spins are split.", "Coordinates of k are in the reciprocal axes of the conventional cell.", "The remaining notes are on the crystal's structure and ground state.", "The gap in r²SCAN is typically 20 to 30% too narrow, by our tests."], "structure": {"cell": {"a": 4.938, "c": 16.123}, "sites": [["Ca", "3a", 0, 0, 0], ["Zr", "3b", 0, 0, 0.5], ["B", "6c", 0, 0, 0.2436], ["O", "18f", 0.0331, 0.2937, 0.2441]], "relaxed_in": "r²SCAN", "starting_structure": "a calculated one, made by putting other elements into a structure from the Materials Project or the Crystallography Open Database and relaxing it with the learned potential PET-OMat"}, "values": {"r²SCAN_gap_without_the_coupling_eV": 5.05, "r²SCAN_gap_with_the_coupling_eV": 5.05, "valence_top_at": "zone-boundary point k = (0, 0.5, 1)", "conduction_bottom_at": "zone-boundary point k = (0, 0.5, 1)", "valence_spin_splitting_meV": 0, "valence_spin_splitting_coefficient_α_eV_Å": 0, "conduction_spin_splitting_meV": 0, "conduction_spin_splitting_coefficient_α_eV_Å": 0}, "ground_state": {"method": "r²SCAN", "program": "dft", "energy_above_hull_meV_per_atom": 9, "magnetic_order": "none"}, "notes_on_the_results": {"notes": ["Without the coupling, neither edge is a threefold level that lies clear of the other bands, so no split-off energy is given."]}, "run_times": {"this_property": ["r²SCAN+SOC single point with band energies (10 atoms, 98 k-points, with a search for the band edges over many further k-points): 8 s on 16 vCPUs (AMD EPYC)."]}}